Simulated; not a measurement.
{"formula": "Rb2CuCl4", "space_group": "Cmce", "property": "relaxed structure and ground state", "method": {"name": "revPBE", "program": "dft", "in_general": "The crystal is relaxed with density functional theory in a plane-wave PAW code, using revPBE, a GGA functional, with spin. DFT starts from a learned potential's guess (PET-MAD or PET-OMat) where that lies near the starting structure, and from the starting structure too where the guess goes far. A few collinear magnetic orders are tried wherever a moment survives, and the relaxation keeps the starting symmetry unless such an order lowers it. All this is at 0 K, for perfectly ordered crystals, without zero-point energy, spin–orbit coupling, a Hubbard U or long-range dispersion forces."}, "values": {"volume_Å3_per_atom": 33.45, "density_g_per_cm3": 2.67, "formation_energy_eV_per_atom": -1.322, "band_gap_eV": 0.59, "least_direct_gap_eV": 1.31, "magnetic_order": "ferromagnetic", "net_spin_moment_μB_per_formula_unit": 1.0, "largest_atomic_spin_moment_μB": 0.52}, "structure": {"cell": {"a": 16.005, "b": 7.65, "c": 7.65}, "sites": [["Rb", "8d", 0.3638, 0, 0], ["Cu", "4a", 0, 0, 0], ["Cl", "8d", 0.1494, 0, 0], ["Cl", "8f", 0, 0.2117, 0.2117]], "relaxed_in": "revPBE", "starting_structure": "a measured one from the Crystallography Open Database", "before_relaxation": {"space_group": "Cmce", "cell": {"a": 15.534, "b": 7.197, "c": 7.187}, "sites": [["Rb", "8d", 0.3584, 0, 0], ["Cu", "4a", 0, 0, 0], ["Cl", "8d", 0.1496, 0, 0], ["Cl", "8f", 0, 0.234, 0.232]]}}, "measured": ["Measured at an unlisted temperature: a = 15.534 Å, b = 7.197 Å and c = 7.187 Å (Witteveen et al., Materials Research Bulletin 9, 345, 1974; COD 1528214). The relaxed volume is 16.6% larger. In the measured cell, the relaxed fractional coordinates put every atom within 0.22 Å of its measured place."], "notes_on_the_results": {"notes": ["Relaxed Rb₂CuCl₄: space group Cmce, 14 atoms in the primitive cell, 33.45 Å³ per atom, 2.67 g/cm³", "Neighbours: Rb has 9 Cl (1 at 3.43, 4 at 3.50 and 4 at 3.83 Å). Cu has 6 Cl (2 at 2.29, 2 at 2.39 and 2 at 3.12 Å). Cl1 has 1 Cu at 2.39 Å and 5 Rb (1 at 3.43 and 4 at 3.83 Å). Cl2 has 2 Cu at 2.29 and 3.12 Å (180° apart) and 4 Rb at 3.50 Å.", "Formation energy: −1.322 eV per atom, from bcc Rb (space group Im-3m), fcc Cu (space group Fm-3m) and Cl₂ molecules.", "Magnetism: undecided, since the lowest states are too close to rank with confidence. One has opposed spins and no net moment, and the results here are for another, which is ferromagnetic, with a net moment of 1.00 μB per formula unit (μ₀M = 0.050 T). The moments within atomic spheres, whose radii are about 0.4 of each atom's shortest bond and so grow with it, are Cu 0.52, Cl1 0.10, Cl2 0.08 μB.", "No state is clearly lower than this one, of those found from eight collinear starts. On the structure relaxed from parallel spins, rougher runs with fewer k-points give the states these energies in meV per Cu, by the share of Cu–Cu pairs that are opposed: none at 5.41 Å and all at 8.87 Å, −0.1; parallel, 0; half at 5.41 Å and all at 8.87 Å, +3.2; half at 5.41 Å and none at 8.87 Å, +3.2; all at 5.41 Å and all at 8.87 Å, +8.4. With the full k-points, and relaxed only where that promised a gain, the best other state lies 0.1 meV per Cu lower. That is within these runs' error, and here parallel spins are shown. In the rougher runs, an opposed order at +3.2 meV per Cu has a gap in revPBE that is 0.09 eV wider than parallel spins'. The list leaves out further states, from +4.3 up.", "Band gap (revPBE): 0.59 eV, from the top of the valence bands at the zone-boundary point k = (1, 0, 0) in the majority spin to the bottom of the conduction bands at a point near k = (0, 0.6, 0) in the other. The least direct gap within one spin is 1.31 eV, at a point near k = (0, 0.6, 0). Here k is in the reciprocal axes of the conventional cell."]}, "run_times": {"this_calculation": ["revPBE single point, 11 runs: from 5 s (14 atoms, 36 k-points, light settings) to 49 s (28 atoms, 24 k-points, spin-polarised, light settings) on 4 vCPUs, summing to 3.8 min.", "revPBE single point, 3 runs (spin-polarised): from 14 s (28 atoms, 18 k-points, light settings) to 24 s (14 atoms, 192 k-points) on 16 vCPUs, summing to 57 s.", "revPBE relaxation, 2 runs (14 atoms, spin-polarised): 11 s (48 k-points, 2 steps) and 23 s (120 k-points, 8 steps) on 16 vCPUs.", "revPBE single point with band energies, 2 runs (14 atoms, 96 k-points, spin-polarised): 10 s (bands at 20 k-points) and 33 s (bands at 76 k-points) on 16 vCPUs.", "Together these used 51 vCPU-minutes."]}}